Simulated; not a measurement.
{"material": "amorphous Ge₃₄Si₁₉Se₃₇.₆Te₉.₄", "family": "chalcogenide glasses", "design": {"Ge": 34, "As": 0, "Sb": 0, "Si": 19, "Ga": 0, "chalcogens": {"Se": 80, "Te": 20}}, "nominal_atomic_percent": {"Ge": 34, "Si": 19, "Se": 37.6, "Te": 9.4}, "method": "A learned potential (a NEP fitted to r²SCAN-D3) cooled 16 melts of about 400 atoms from 1400 K at 0.5 K/ps in LAMMPS. The melts were cooled under 0.1 GPa, which was then released. The densities and neighbours are the potential's, at 300 K, over the 16 that stayed amorphous. The mean coordination counts an atom's neighbours, which lie within 1.18 times the sum of the covalent radii. The neighbours are counted in the same way. The rest are means over small cells, which the potential quenched faster. r²SCAN-D3 in the DFT code relaxed the atoms without spin, in a cell whose volume the potential had set, and HSE06 was run on the result. A gap lies between a cell's highest filled and lowest empty levels at Γ. The gap without tail states leaves about four orbitals per hundred atoms out of each band. The formation energy is from the elements' crystals, with no correction. The quench is many orders of magnitude faster than any real melt's, and the glass has no hydrogen or pores, so a deposited film may be denser or lighter. This composition may crystallise or unmix when it is really melted. In tests r²SCAN-D3 lowered the potential's resting cells by 20 to 75 meV/atom, so the potential's structures are approximate.", "check_against_measurements": {"summary": "This method's density was compared with 44 bulk chalcogenide glasses. It was 5% low on average and 12% low at worst, and a change between any two was off by 4.4% (root mean square). Between like glasses of one series it did no better than keeping the volume of an atom constant. The error follows the composition, for a reason that is unchecked. Ge–As–Se glasses with at most 25% Ge and at least 60% Se were 6 to 10% too light and GeS₂ 12%, while selenides with 33 to 40% Ge were within 2%, glasses with Ga within about 3%, and tellurides 0 to 5% too light. The number density is the same quantity over the known mean mass, so it has the same errors. No deposited film was compared, and nor was any gap, formation energy or coordination number.", "properties": {"density": {"bar": "met", "least_change_taken_as_resolved": "13%"}, "number density": {"bar": "met", "least_change_taken_as_resolved": "13%"}}}, "density_g_per_cm3": {"mean": 4.163, "standard_error": 0.008}, "atoms_per_nm3": {"mean": 34.957, "standard_error": 0.063}, "mean_coordination": {"mean": 3.064, "standard_error": 0.005}, "formation_energy_ev_per_atom": {"mean": -0.108, "standard_error": 0.004}, "r2scan_gap_ev": {"mean": 0.657, "standard_error": 0.099}, "r2scan_gap_without_tail_states_ev": {"mean": 1.508, "standard_error": 0.028}, "hse06_gap_ev": {"mean": 0.946, "standard_error": 0.117}, "hse06_gap_without_tail_states_ev": {"mean": 1.881, "standard_error": 0.032}, "each_glass_density_g_per_cm3": [4.147, 4.156, 4.133, 4.209, 4.129, 4.153, 4.102, 4.17, 4.154, 4.174, 4.22, 4.184, 4.162, 4.149, 4.164, 4.205], "neighbours": {"Ge": {"Ge": {"number": 1.803, "distance_angstrom": 2.518}, "Si": {"number": 0.409, "distance_angstrom": 2.427}, "Se": {"number": 1.04, "distance_angstrom": 2.496}, "Te": {"number": 0.482, "distance_angstrom": 2.717}}, "Si": {"Ge": {"number": 0.732, "distance_angstrom": 2.427}, "Si": {"number": 0.548, "distance_angstrom": 2.369}, "Se": {"number": 2.4, "distance_angstrom": 2.302}, "Te": {"number": 0.318, "distance_angstrom": 2.544}}, "Se": {"Ge": {"number": 0.94, "distance_angstrom": 2.496}, "Si": {"number": 1.213, "distance_angstrom": 2.302}, "Te": {"number": 0.001, "distance_angstrom": 2.813}}, "Te": {"Ge": {"number": 1.741, "distance_angstrom": 2.717}, "Si": {"number": 0.643, "distance_angstrom": 2.544}, "Se": {"number": 0.003, "distance_angstrom": 2.813}, "Te": {"number": 0.007, "distance_angstrom": 3.123}}}, "small_cells": {"asked": 6, "relaxed": 6, "with_hse06": 6, "whose_relaxation_ended_early": 0, "with_crystalline_order": 0}, "run_times": ["a learned potential's quench at 0.5 K/ps in LAMMPS, 4 melts to a run, 4 runs (400 to 401 atoms): 5,871 to 7,648 s each on 4 vCPUs (AMD EPYC).", "a learned potential's quench of 6 small cells in LAMMPS (80 atoms): 277 s on 4 vCPUs (AMD EPYC).", "r²SCAN-D3 relaxation, 6 runs (78 to 80 atoms): 104 to 204 s each on 16 vCPUs (AMD EPYC, Intel Xeon).", "r²SCAN-D3 single point, 6 runs (78 to 80 atoms): 8 to 19 s each on 16 vCPUs (AMD EPYC, Intel Xeon).", "HSE06 single point, 6 runs (78 to 80 atoms): 31 to 72 s each on 16 vCPUs (AMD EPYC, Intel Xeon)."]}